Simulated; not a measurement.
{"film": "hydrogenated amorphous silicon carbonitride (SiCN:H) with 39% H", "guest": "Hf", "method": "Plane-wave PAW DFT in our DFT code, at Γ, in fixed periodic cells with one added atom of the guest. Many starts were proposed by a learned potential, and r²SCAN found every structure here, with a cutoff of 330 eV, coarse grids and a held total spin. Energies are single points at those structures, with a free spin and the program's search for lower electronic states, in r²SCAN, r²SCAN+rVV10 and PBEsol at 570 eV, and in HSE06 and DD-PBE0 at 510 eV. (The cutoffs are smooth, and the program's warnings quote their upper ends, 10% higher.) Another method may prefer another site, spin or path than r²SCAN's. DD-PBE0 is PBE0 with 1/ε∞ of exact exchange, here 0.3. A full shell with a wide gap was tested for a magnetic state only in r²SCAN. There is no spin–orbit coupling, and no thermal or zero-point term. A cell's highest filled and lowest empty Kohn–Sham levels are given where they lie at the guest, shifted for its images, which can put them outside the gap.", "cells": "The film is modelled by 5 periodic cells, with no surface, which were chosen from 12 for a low energy and a wide gap. Each was built from chosen groups, with no dangling bond, by Wooten, Winer and Weaire's bond switching on our own rough springs, at a chosen 1.9 g/cm³, so its chemistry is assumed, and a deposited film has more defects. The learned potential PET-MAD-S 1.6 then relaxed each, with or without a brief anneal, and kept whichever of 50 or more local disturbances lowered it, and r²SCAN+rVV10 relaxed it to zero stress. This record uses 4 of them.", "check_against_measurements": "We found no measured energy of solution or charge level to check these against. Ten ions' bonds in silica, two silicate glasses and As₂Se₃ were a mean of 3.7% from those in X-ray absorption, and mostly too long, which missed our mark of 3%. The measured ions have compensating charges nearby, which these lack, and six are in a glass of another composition.", "known_errors": "Cells scatter by a median 0.14 eV, and in 10 trials another seed's first search moved the stablest energy by a mean of 0.15 eV (each about 6% of a typical one), and at worst by 0.65 eV. In cells four times as large, 9 energies at charge +1 moved by a mean of 0.02 eV (about 1%), 16 at +2 by 0.10 eV (2%), and 10 at higher charges by 0.25 eV (5%), and at worst by 0.53 eV. About a tenth of charged sites have a potential that is centred away from the guest, and can be further off. VASP's r²SCAN, at the same structures, differed from 21 energies of solution by a mean of 0.04 eV (1.5%). A search twice as hard found a site over 0.1 eV lower for 16 of 81 charges, and ended that much higher for 3. Real films have rarer and deeper sites, and other defects, than a few small cells do, and their density may differ.", "film_alone": {"atoms_in_a_cell": {"Si": 36, "N": 22, "C": 28, "H": 54}, "density_g_per_cm3": 1.89, "r²SCAN_permittivity_at_Γ_as_a_median_of_three_cells": {"static": 4.92, "optical": 3.31}, "gap_at_Γ_eV": {"r²SCAN": 4.04, "r²SCAN+rVV10": 3.95, "PBEsol": 3.52, "HSE06": 4.76, "DD-PBE0": 5.89}}, "definitions": "An energy of solution is that of moving one atom from its own crystal (hcp Hf, relaxed in each semilocal method on a dense mesh), or from the vacuum, to the lowest site found in a cell. Any electrons go to or from the middle of that method's gap. A real contact sets another Fermi level, and each eV higher adds the charge × 1 eV, so a negative energy needn't mean that the metal dissolves. A charge is the whole cell's, and needn't be the guest's oxidation state. Its images are corrected by Kumagai and Oba's scheme. Charges from 0 to +3 were tried. A learned potential relaxed over 100 starts in a cell, in its voids and its bonds, and at each charge r²SCAN relaxed the lowest few and some others. In cell 2 r²SCAN also started from low sites found there for Na. The guest replaces no atom, so a slow reaction with the film could end lower. A charge has values only if r²SCAN leaves no loose electron, hole or spin in the film in at least half of the cells, though the film's own bonds may take up or give a pair of electrons. A level under 0 or over the gap lies in a band. Two of the film's atoms count as bonded up to 0.33 Å over their covalent radii's sum, unless both are Si, Ge, B or P and they share two or more N, O or C neighbours. A bond is listed as broken or made only if their distance also changes by over 0.5 Å, and a metal's contacts with metals, Si or Ge aren't listed.", "stablest_charge_at_mid-gap": {"r²SCAN": "0", "r²SCAN+rVV10": "0", "PBEsol": "0", "HSE06": "0", "DD-PBE0": "0"}, "its_mean_energy_of_solution_eV": {"from_its_crystal": {"r²SCAN": 0.35, "r²SCAN+rVV10": 0.25, "PBEsol": 0.63}, "from_the_free_atom": {"r²SCAN": -6.01, "r²SCAN+rVV10": -6.44, "PBEsol": -6.43, "HSE06": -5.49, "DD-PBE0": -5.48}}, "references'_moments_μB": {"the_free_atom": 2.0}, "mean_charge_levels_over_the_valence_edge_eV": {"r²SCAN": {"+3/+2": -0.77, "+2/+1": 1.11, "+1/0": 1.3}, "r²SCAN+rVV10": {"+3/+2": -0.76, "+2/+1": 1.1, "+1/0": 1.28}, "PBEsol": {"+3/+2": -0.85, "+2/0": 1.14}, "HSE06": {"+3/+2": -0.29, "+2/+1": 1.79, "+1/0": 1.81}, "DD-PBE0": {"+3/+2": 0.29, "+2/+1": 2.39, "+1/0": 2.42}}, "methods_agree_on": {"the_stablest_charge": true, "the_sign_from_its_crystal": true, "the_sign_from_the_free_atom": true}, "by_charge": {"0": {"mean_from_its_crystal_eV": {"r²SCAN": 0.35, "r²SCAN+rVV10": 0.25, "PBEsol": 0.63}, "mean_from_the_free_atom_eV": {"r²SCAN": -6.01, "r²SCAN+rVV10": -6.44, "PBEsol": -6.43, "HSE06": -5.49, "DD-PBE0": -5.48}, "r²SCAN_lowest_sites": {"cell 1": {"from_its_crystal_eV": -0.3, "film's_bonds_changed": {"broken": {"Si–N": 1, "N–H": 2, "C–H": 1}, "made": {"Si–H": 1, "N–H": 1}}, "neighbours_Å": "H 1.91, N 2.06, N 2.21, N 2.22, C 2.25, N 2.92", "guest's_Bader_charge_e": 2.4, "cell's_moment_μB": 0, "highest_filled_level": {"over_the_film's_valence_edge_eV": 0.11, "share_on_the_guest": 0.07}, "lowest_empty_level": {"over_the_film's_valence_edge_eV": 3.68, "share_on_the_guest": 0.41}, "atoms_within_3.6_Å_of_the_guest_xyz": "H -1.20 0.43 1.42; N -1.71 0.05 -1.15; N 1.44 0.33 -1.64; N 0.70 -1.68 1.28; C 1.06 1.74 0.97; H -2.51 0.45 -0.67; H 0.29 2.52 0.99; H 1.86 2.09 0.31; N 1.10 -2.31 -1.42; Si 2.44 -1.04 -1.45; Si 0.83 -3.09 0.08; Si 2.40 -1.18 1.83; Si 0.68 0.39 -3.17; Si -2.00 -0.46 -2.77; N -0.43 -0.97 -3.36; C 3.32 -1.24 0.20; Si -0.25 -2.34 2.68; Si 1.69 1.65 2.68"}, "cell 2": {"from_its_crystal_eV": 0.87, "film's_bonds_changed": {"broken": {"Si–N": 1, "Si–C": 1, "C–H": 1}, "made": {"Si–N": 1}}, "neighbours_Å": "H 1.92, N 2.05, C 2.18, N 2.33, C 2.40, H 2.48, N 2.85", "guest's_Bader_charge_e": 2.29, "cell's_moment_μB": 0, "highest_filled_level": {"over_the_film's_valence_edge_eV": 1.64, "share_on_the_guest": 0.06}, "atoms_within_3.6_Å_of_the_guest_xyz": "H 0.96 -0.81 1.45; N 0.19 -1.78 -1.01; C 1.34 1.16 -1.27; N -1.59 0.87 -1.47; C -1.56 1.05 1.49; H 0.98 1.57 1.65; H 1.54 2.12 -0.78; N -2.15 -1.76 0.61; Si -2.41 1.58 -0.04; Si -1.04 -2.77 -0.36; Si -0.17 1.69 -2.54; Si -0.30 1.86 2.43; H 2.49 -2.07 0.22; Si 1.65 -2.08 -1.96; H -0.07 -1.92 2.69; H 1.80 -0.74 2.99"}, "cell 3": {"from_its_crystal_eV": 0.52, "film's_bonds_changed": {"broken": {"Si–N": 1, "N–H": 1, "C–H": 1}, "made": {"Si–H": 1}}, "neighbours_Å": "H 1.84, N 2.02, N 2.08, C 2.22, H 2.35, N 2.70", "guest's_Bader_charge_e": 2.32, "cell's_moment_μB": 0, "lowest_empty_level": {"over_the_film's_valence_edge_eV": 3.53, "share_on_the_guest": 0.45}, "atoms_within_3.6_Å_of_the_guest_xyz": "H -0.80 1.66 0.04; N 0.52 -1.09 -1.62; N -1.36 -0.58 1.46; C 1.78 -0.98 0.89; H 1.34 1.74 0.84; N 1.18 1.42 -1.97; H 2.04 -0.60 1.89; Si 0.99 -0.01 -2.88; H 0.57 2.19 -2.19; C 1.76 2.61 0.33; Si -1.63 -2.28 1.59; H -0.72 2.49 1.94; H -1.76 -2.75 0.18; Si -1.44 0.32 2.95; Si 1.32 -2.78 1.19; H -0.84 3.05 -1.01; H 0.94 3.26 0.05; Si 1.46 -2.53 -1.74; Si 3.32 -0.87 -0.14; H 1.96 1.42 2.47; Si 2.65 2.03 -1.19"}, "cell 4": {"from_its_crystal_eV": 0.32, "film's_bonds_changed": {"broken": {"N–H": 2}}, "neighbours_Å": "H 1.82, H 1.87, N 2.20, N 2.25, N 2.37, H 2.61, N 2.64", "guest's_Bader_charge_e": 2.37, "cell's_moment_μB": 0, "lowest_empty_level": {"over_the_film's_valence_edge_eV": 3.36, "share_on_the_guest": 0.45}, "atoms_within_3.6_Å_of_the_guest_xyz": "H 0.54 -1.16 -1.30; H 1.66 0.86 0.00; N -0.66 1.51 -1.46; N 0.05 -0.44 2.20; N -2.33 -0.39 -0.21; H -0.10 1.95 1.73; H 1.99 -1.68 0.25; N -0.89 -2.39 0.65; H 1.92 -1.23 1.95; Si -0.60 1.02 2.80; Si -0.42 -2.09 2.32; H -0.42 -3.18 0.22; Si -3.03 0.69 0.95; Si -0.63 0.89 -3.09; Si -2.49 -2.17 0.01; C 2.48 -1.82 1.23; H -1.41 -1.47 -2.71; N -2.54 2.26 0.45; H 1.66 0.03 -3.01; Si -1.98 2.58 -1.13; H 2.51 -1.79 -1.69; Si -3.03 0.08 -1.80; C -1.83 -0.54 -3.05"}}}, "+1": {"mean_from_its_crystal_eV": {"r²SCAN": 1.07, "r²SCAN+rVV10": 0.95, "PBEsol": 1.35}, "mean_from_the_free_atom_eV": {"r²SCAN": -5.29, "r²SCAN+rVV10": -5.74, "PBEsol": -5.71, "HSE06": -4.93, "DD-PBE0": -4.96}, "r²SCAN_lowest_sites": {"cell 1": {"from_its_crystal_eV": 0.93, "charge_correction_in_that_eV": 0.31, "film's_bonds_changed": {"broken": {"Si–N": 1, "N–H": 2, "C–H": 1}, "made": {"Si–H": 1, "N–H": 1, "C–H": 1}}, "neighbours_Å": "N 2.03, N 2.13, N 2.28, N 2.37, H 2.55, H 2.55, N 2.57", "guest's_Bader_charge_e": 2.04, "cell's_moment_μB": 1.0, "guest's_Hirshfeld_moment_μB": 0.57, "highest_filled_level": {"over_the_film's_valence_edge_eV": 1.36, "share_on_the_guest": 0.48}, "lowest_empty_level": {"over_the_film's_valence_edge_eV": 2.77, "share_on_the_guest": 0.39}, "atoms_within_3.6_Å_of_the_guest_xyz": "N -1.78 0.72 -0.66; N 1.65 0.82 -1.06; N 0.83 -1.14 1.79; N 1.30 -1.78 -0.87; H 1.27 1.97 1.01; H -0.10 1.43 2.11; N -0.27 -0.39 -2.53; H -2.58 1.14 -0.20; Si 0.94 -2.60 0.62; Si 2.70 -0.54 -0.91; Si 0.89 0.96 -2.59; C 0.70 2.17 1.93; Si -1.96 0.13 -2.27; Si 0.48 -1.99 -2.44; H -2.83 -1.99 0.36; H 0.09 2.19 -2.70; Si 2.53 -0.68 2.34"}, "cell 2": {"from_its_crystal_eV": 1.02, "charge_correction_in_that_eV": 0.32, "film's_bonds_changed": {"broken": {"Si–N": 1, "Si–C": 1, "C–H": 1}, "made": {"Si–N": 1}}, "neighbours_Å": "H 1.87, N 2.06, C 2.26, C 2.32, H 2.33, N 2.60, N 2.75", "guest's_Bader_charge_e": 2.31, "cell's_moment_μB": 1.0, "guest's_Hirshfeld_moment_μB": 0.05, "highest_filled_level": {"over_the_film's_valence_edge_eV": 0.54, "share_on_the_guest": 0.04}, "lowest_empty_level": {"over_the_film's_valence_edge_eV": 2.22, "share_on_the_guest": 0.2}, "atoms_within_3.6_Å_of_the_guest_xyz": "H 1.13 -0.80 1.25; N 0.16 -1.70 -1.16; C 1.24 1.21 -1.45; C -1.59 1.10 1.29; H 0.93 1.55 1.47; N -1.67 0.99 -1.73; N -2.16 -1.65 0.42; H 1.40 2.18 -0.96; Si -2.43 1.65 -0.25; Si -1.08 -2.70 -0.55; Si -0.35 1.94 2.25; Si -0.21 1.47 -2.64; H -0.09 -1.88 2.51; H 2.47 -2.04 0.05; Si 1.61 -2.01 -2.13; H 1.89 -0.71 2.80"}, "cell 3": {"from_its_crystal_eV": 1.5, "charge_correction_in_that_eV": 0.33, "film's_bonds_changed": {"broken": {"Si–N": 2, "N–H": 1}, "made": {"Si–H": 1, "Si–N": 1}}, "neighbours_Å": "N 2.05, N 2.11, N 2.11, H 2.29, N 2.36, N 2.46", "guest's_Bader_charge_e": 2.35, "cell's_moment_μB": 1.0, "guest's_Hirshfeld_moment_μB": 0.22, "highest_filled_level": {"over_the_film's_valence_edge_eV": -0.11, "share_on_the_guest": 0.11}, "lowest_empty_level": {"over_the_film's_valence_edge_eV": 1.46, "share_on_the_guest": 0.21}, "atoms_within_3.6_Å_of_the_guest_xyz": "N 0.34 -2.00 0.22; N 0.90 -0.58 -1.82; N 0.57 1.06 1.74; H 2.11 0.90 -0.02; N -0.93 1.03 -1.91; N -1.96 0.25 1.46; Si 1.09 -2.15 -1.29; Si -2.22 -0.14 -1.63; H 0.42 -2.65 0.99; Si 2.09 1.62 1.33; Si -0.84 1.34 2.61; H -1.28 1.99 -1.99; H 0.26 -1.57 2.73; Si 0.50 0.63 -3.13; Si -2.18 -1.38 2.24; H -2.18 -2.37 1.15"}, "cell 4": {"from_its_crystal_eV": 0.84, "charge_correction_in_that_eV": 0.36, "film's_bonds_changed": {"broken": {"Si–C": 1, "N–H": 2}, "made": {"Si–H": 1}}, "neighbours_Å": "H 1.83, N 2.00, N 2.02, H 2.19, H 2.43, H 2.46", "guest's_Bader_charge_e": 2.33, "cell's_moment_μB": 1.0, "atoms_within_3.6_Å_of_the_guest_xyz": "H 0.42 1.18 -1.34; N -0.88 1.28 1.25; N 1.83 -0.47 0.72; H -0.46 -1.60 1.42; H -1.61 0.55 -1.73; H 0.76 -0.77 -2.21; C 1.28 -1.64 -1.78; C -2.49 0.58 -1.07; H 0.55 -2.36 -1.38; H -2.75 -0.45 -0.79; Si -2.42 1.69 0.52; Si 2.71 -1.27 -0.56; H -1.40 -2.73 -0.39; H 1.80 2.35 1.03; Si 2.22 0.26 2.26; Si -0.18 -1.36 2.93; C 0.66 0.24 3.26; Si -0.45 1.66 2.92; H 2.49 2.20 -1.12; H -1.30 2.44 -2.23"}}}, "+2": {"mean_from_its_crystal_eV": {"r²SCAN": 1.98, "r²SCAN+rVV10": 1.82, "PBEsol": 1.88}, "mean_from_the_free_atom_eV": {"r²SCAN": -4.38, "r²SCAN+rVV10": -4.87, "PBEsol": -5.18, "HSE06": -4.34, "DD-PBE0": -4.4}, "r²SCAN_lowest_sites": {"cell 1": {"from_its_crystal_eV": 1.62, "charge_correction_in_that_eV": 1.23, "film's_bonds_changed": {"broken": {"Si–N": 1, "N–H": 2, "C–H": 1}, "made": {"Si–H": 1, "N–H": 1, "C–H": 1}}, "neighbours_Å": "N 2.01, N 2.02, N 2.25, N 2.25, H 2.43, H 2.47, N 2.60", "guest's_Bader_charge_e": 2.42, "cell's_moment_μB": 0, "lowest_empty_level": {"over_the_film's_valence_edge_eV": 1.28, "share_on_the_guest": 0.49}, "atoms_within_3.6_Å_of_the_guest_xyz": "N -1.86 0.51 -0.56; N 1.51 0.81 -1.08; N 0.67 -1.22 1.77; N 1.06 -1.81 -0.82; H 1.21 1.86 0.99; H -0.22 1.33 2.07; N -0.41 -0.44 -2.54; H -2.65 0.85 -0.02; Si 2.58 -0.57 -0.91; C 0.58 2.07 1.87; Si 0.73 0.92 -2.64; Si 0.84 -2.71 0.66; Si -2.10 0.04 -2.23; Si 0.32 -2.05 -2.45; Si 2.38 -0.75 2.35; H -0.08 2.14 -2.71; H 0.11 3.03 1.68; C 3.36 -0.80 0.75; H -2.95 -2.03 0.38"}, "cell 2": {"from_its_crystal_eV": 2.02, "charge_correction_in_that_eV": 1.24, "film's_bonds_changed": {"broken": {"Si–N": 1, "Si–C": 1, "C–H": 1}, "made": {"Si–N": 1}}, "neighbours_Å": "H 1.83, N 2.08, H 2.21, C 2.28, C 2.35, N 2.64, N 2.94", "guest's_Bader_charge_e": 2.29, "cell's_moment_μB": 0, "lowest_empty_level": {"over_the_film's_valence_edge_eV": 1.59, "share_on_the_guest": 0.36}, "atoms_within_3.6_Å_of_the_guest_xyz": "H 1.24 -0.81 1.08; N 0.12 -1.56 -1.38; H 0.88 1.56 1.30; C -1.62 1.18 1.08; C 1.15 1.25 -1.62; N -2.16 -1.52 0.19; H 1.18 2.26 -1.20; H -0.11 -1.81 2.29; Si -0.26 1.06 -2.72; Si -0.40 2.04 2.06; N -1.79 1.16 -2.03; Si -1.12 -2.60 -0.78; Si -2.46 1.74 -0.47; H 2.46 -2.01 -0.15; H 1.97 -0.64 2.61; Si 1.58 -1.93 -2.34; Si -2.45 -1.81 1.91"}, "cell 3": {"from_its_crystal_eV": 2.08, "charge_correction_in_that_eV": 1.34, "film's_bonds_changed": {"broken": {"Si–N": 2}, "made": {"Si–N": 1}}, "neighbours_Å": "N 2.02, N 2.10, H 2.36, N 2.38, N 2.41, N 2.41, Si 2.61", "guest's_Bader_charge_e": 2.29, "cell's_moment_μB": 0, "highest_filled_level": {"over_the_film's_valence_edge_eV": -0.63, "share_on_the_guest": 0.17}, "lowest_empty_level": {"over_the_film's_valence_edge_eV": 1.95, "share_on_the_guest": 0.48}, "atoms_within_3.6_Å_of_the_guest_xyz": "N 0.65 -1.91 0.10; N 0.65 0.95 1.75; H 2.19 0.88 0.00; N -0.99 0.83 -2.00; N -1.83 0.13 1.56; N 1.27 -0.43 -2.01; Si -2.13 -0.48 -1.43; H 0.75 -2.59 0.83; H 2.20 -0.05 -1.83; Si 1.25 -2.14 -1.45; Si 2.19 1.52 1.39; Si -0.75 1.20 2.66; H -1.45 1.73 -2.13; Si 0.24 0.54 -3.21; H 0.41 -1.72 2.76; H -2.01 -2.47 1.15; Si -2.04 -1.52 2.27; Si -3.36 0.79 0.69"}, "cell 4": {"from_its_crystal_eV": 2.22, "charge_correction_in_that_eV": 1.3, "film's_bonds_changed": {"broken": {"N–H": 1}}, "neighbours_Å": "H 1.88, N 2.00, H 2.06, H 2.20, N 2.25, N 2.28, H 2.34, C 2.73", "guest's_Bader_charge_e": 2.3, "cell's_moment_μB": 0, "lowest_empty_level": {"over_the_film's_valence_edge_eV": 0.72, "share_on_the_guest": 0.38}, "atoms_within_3.6_Å_of_the_guest_xyz": "H -0.38 0.22 -1.83; N 1.18 -1.58 -0.33; H 0.41 1.84 0.83; H -1.63 1.44 -0.33; N -0.86 -1.20 1.70; N -1.97 -0.96 -0.63; H 1.52 1.36 -1.14; H 2.52 -0.24 0.96; C 1.97 -0.13 1.89; C 2.09 0.68 -1.80; Si 1.07 1.45 2.22; Si 1.81 -1.19 -1.89; Si -2.85 0.53 -0.02; Si 0.83 -1.63 2.33; Si -1.82 -2.28 0.56; Si -1.36 -1.20 -2.47; Si 0.95 -3.23 0.14; Si -1.71 -0.02 2.91; C 0.44 -1.96 -2.83; H 3.12 0.82 -1.47; C -0.22 1.05 3.41; H 1.97 1.12 -2.79"}}}, "+3": {"mean_from_its_crystal_eV": {"r²SCAN": 4.77, "r²SCAN+rVV10": 4.56, "PBEsol": 4.49}, "mean_from_the_free_atom_eV": {"r²SCAN": -1.59, "r²SCAN+rVV10": -2.13, "PBEsol": -2.57, "HSE06": -1.67, "DD-PBE0": -1.74}, "r²SCAN_lowest_sites": {"cell 1": {"from_its_crystal_eV": 4.72, "charge_correction_in_that_eV": 2.29, "film's_bonds_changed": {"broken": {"Si–N": 1, "N–H": 2, "C–H": 1}, "made": {"Si–H": 1, "N–H": 1, "C–H": 1}}, "neighbours_Å": "N 2.01, N 2.03, N 2.25, N 2.27, H 2.40, H 2.44, N 2.63", "guest's_Bader_charge_e": 2.43, "cell's_moment_μB": 1.0, "atoms_within_3.6_Å_of_the_guest_xyz": "N -1.86 0.48 -0.57; N 1.51 0.79 -1.10; N 0.67 -1.24 1.76; N 1.06 -1.82 -0.84; H 1.22 1.83 0.98; H -0.22 1.30 2.06; N -0.42 -0.46 -2.55; H -2.65 0.82 -0.03; Si 2.58 -0.58 -0.92; C 0.58 2.04 1.85; Si 0.72 0.90 -2.66; Si 0.84 -2.73 0.64; Si -2.10 0.03 -2.23; Si 0.32 -2.07 -2.46; Si 2.38 -0.77 2.34; H 0.10 3.00 1.66; H -0.09 2.12 -2.73; C 3.37 -0.82 0.74"}, "cell 2": {"from_its_crystal_eV": 5.03, "charge_correction_in_that_eV": 2.79, "film's_bonds_changed": {"broken": {"Si–N": 1, "Si–C": 1}, "made": {"Si–N": 1}}, "neighbours_Å": "N 2.08, H 2.15, H 2.17, N 2.17, C 2.21, N 2.36", "guest's_Bader_charge_e": 2.34, "cell's_moment_μB": 1.0, "guest's_Hirshfeld_moment_μB": 0.08, "lowest_empty_level": {"over_the_film's_valence_edge_eV": -0.25, "share_on_the_guest": 0.26}, "atoms_within_3.6_Å_of_the_guest_xyz": "N 0.59 -1.71 -1.02; H 2.01 0.34 -0.67; H 1.18 1.13 1.42; N -1.18 0.92 -1.57; C -1.31 1.14 1.37; N -1.68 -1.59 0.47; C 1.80 1.17 -1.40; Si -2.15 1.72 -0.17; Si -0.65 -2.76 -0.48; Si 0.26 1.36 -2.58; Si 0.01 1.87 2.30; H 1.95 2.10 -0.85; H 0.35 -1.97 2.57; Si -3.32 -1.04 -0.18; Si 2.04 -2.02 -2.05; Si -2.00 -1.94 2.19"}, "cell 3": {"from_its_crystal_eV": 4.41, "charge_correction_in_that_eV": 2.84, "film's_bonds_changed": {"broken": {"Si–N": 1}, "made": {"Si–N": 2}}, "neighbours_Å": "H 2.05, N 2.05, N 2.22, N 2.35, N 2.41, N 2.51", "guest's_Bader_charge_e": 2.0, "cell's_moment_μB": 1.0, "guest's_Hirshfeld_moment_μB": 0.69, "highest_filled_level": {"over_the_film's_valence_edge_eV": -0.96, "share_on_the_guest": 0.58}, "lowest_empty_level": {"over_the_film's_valence_edge_eV": 0.55, "share_on_the_guest": 0.54}, "atoms_within_3.6_Å_of_the_guest_xyz": "H 1.99 0.46 0.06; N 0.57 0.53 1.90; N -1.03 -1.85 -0.65; N 1.02 -0.75 -1.98; N -1.26 0.33 -2.03; N -1.96 -0.33 1.53; Si 0.48 -2.36 -1.41; Si 2.08 1.10 1.50; H -1.37 -2.51 0.06; Si -0.91 0.76 2.69; H 2.03 -0.69 -2.05; Si -2.33 -0.99 -1.60; H -1.77 1.20 -2.15; Si 0.00 0.12 -3.26; H 1.49 -2.90 -0.48; H -2.37 2.43 0.34; H 0.24 -2.20 2.74; Si -3.49 0.32 0.73"}, "cell 4": {"from_its_crystal_eV": 4.91, "charge_correction_in_that_eV": 2.84, "film's_bonds_changed": "none", "neighbours_Å": "H 1.97, H 2.15, N 2.25, N 2.27, N 2.28, H 2.31, C 2.54", "guest's_Bader_charge_e": 2.04, "cell's_moment_μB": 1.0, "guest's_Hirshfeld_moment_μB": 0.59, "highest_filled_level": {"over_the_film's_valence_edge_eV": -1.11, "share_on_the_guest": 0.46}, "lowest_empty_level": {"over_the_film's_valence_edge_eV": 0.04, "share_on_the_guest": 0.45}, "atoms_within_3.6_Å_of_the_guest_xyz": "H 0.40 1.83 0.62; H -1.58 1.41 -0.36; N 1.40 -1.70 -0.44; N -1.90 -0.95 -0.79; N -0.96 -1.28 1.63; H 0.58 1.20 -1.89; C 1.80 -0.17 1.79; H 2.43 -0.14 0.90; C 1.56 0.69 -2.08; Si 0.88 1.42 2.11; H 2.28 -1.61 0.07; Si -2.86 0.52 -0.10; Si 0.69 -1.71 2.26; Si 1.68 -1.20 -2.10; Si -1.86 -2.31 0.43; H 2.31 1.22 -1.49; Si -1.55 -1.38 -2.60; Si -1.82 -0.08 2.84; Si 0.91 -3.36 0.04; C -0.35 1.00 3.36; C 0.27 -2.02 -2.88"}}}}, "doubts": ["Some of these results are doubtful; see the notes after them."], "notes_on_the_results": {"doubts": ["No lower charge than the stablest was tried.", "At charge +1 in cell 4, in r²SCAN, r²SCAN+rVV10, PBEsol and HSE06, a hole lies in the film, or in a new bond between its anions.", "At charge +1 in cell 4, in DD-PBE0, much of the spin lies in the film, away from the guest.", "At charge +1, the cells' sites rank quite differently in PBEsol than in r²SCAN, so the mean there is probably too high, and its levels unsure.", "At charge +3 in cell 1, in r²SCAN, r²SCAN+rVV10, PBEsol, HSE06 and DD-PBE0, a hole lies in the film, or in a new bond between its anions.", "At charge +3 in cell 4, the film ends 0.07 eV lower in r²SCAN once the guest is taken out again, and that gain isn't counted."]}, "run_times": ["the guest's starting places, by geometry alone, 4 runs: 12 to 16 s each on 4 vCPUs (AMD EPYC 9755).", "relaxations with a learned potential, and not DFT, 32 runs (141 atoms): 3 to 35 s each on one shared H100.", "relaxations at each charge, in r²SCAN at the searches' cutoff, in our DFT code, 4 runs (141 atoms): 131 to 217 s each on one H100.", "relaxations at each charge, in r²SCAN at the searches' cutoff, in our DFT code, 6 runs (141 atoms): 193 to 1,095 s each on 4 vCPUs (AMD EPYC 9755).", "single points in r²SCAN, then r²SCAN+rVV10, then PBEsol, with the search for lower states, in our DFT code, 20 runs (140 to 141 atoms): 51 to 257 s each on 8 vCPUs (AMD EPYC, AMD EPYC 9755).", "single points in HSE06, then DD-PBE0, with the search for lower states, in our DFT code, 4 runs (140 atoms): 12 to 20 s each on one H200.", "relaxations of the film with the guest taken out, in r²SCAN at the searches' cutoff, in our DFT code, 4 runs (140 atoms): 368 to 788 s each on 4 vCPUs (AMD EPYC 9755).", "single points in r²SCAN, with the search for lower states, in our DFT code, 4 runs (140 atoms): 165 to 405 s each on 8 vCPUs (AMD EPYC 9755).", "single points in HSE06, then DD-PBE0, with the search for lower states, in our DFT code, 16 runs (141 atoms): 22 to 43 s each on one H100.", "the free atom in r²SCAN, in our DFT code (1 atoms): 132 s on 8 vCPUs (AMD EPYC).", "the free atom in r²SCAN+rVV10, in our DFT code (1 atoms): 177 s on 8 vCPUs (AMD EPYC).", "the free atom in PBEsol, in our DFT code (1 atoms): 54 s on 8 vCPUs (AMD EPYC).", "the free atom in HSE06, in our DFT code (1 atoms): 108 s on 8 vCPUs (AMD EPYC).", "the free atom in DD-PBE0, in our DFT code (1 atoms): 157 s on 8 vCPUs (AMD EPYC 9755).", "the guest's own crystal, relaxed in r²SCAN, in our DFT code (2 atoms): 23 s on 8 vCPUs (AMD EPYC).", "the guest's own crystal, relaxed in r²SCAN+rVV10, in our DFT code (2 atoms): 26 s on 8 vCPUs (AMD EPYC).", "the guest's own crystal, relaxed in PBEsol, in our DFT code (2 atoms): 13 s on 8 vCPUs (AMD EPYC)."]}